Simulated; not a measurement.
{"formula": "Mg4RhCu", "space_group": "I422", "property": "electric field gradients and quadrupole couplings", "method": {"name": "r²SCAN", "program": "dft", "known_error": "In our tests on 74 crystals, 83 quadrupole couplings of various elements lay typically 10% from the measured ones, and within 25% four times in five, though small ones can be far off."}, "notes": ["The gradients are for atoms at rest. Vzz is the tensor's principal value of largest size. A coupling is the size of eQVzz/h, for the isotope's tabulated quadrupole moment Q (Stone, IAEA, INDC(NDS)-0833, 2021)."], "caution": "Some of these results are doubtful; see the notes after them.", "values": {"sites": {"Mg": {"Vzz_1e21_V_per_m2": -2.52, "asymmetry": 0.37, "isotope": "25Mg", "quadrupole_coupling_size_MHz": 12.1, "highest_NQR_line_MHz": 3.54}, "Rh": {"Vzz_1e21_V_per_m2": -7.71, "asymmetry": 0.0}, "Cu": {"Vzz_1e21_V_per_m2": -9.43, "asymmetry": 0.0, "Vzz_axis": "along c (towards a neighbouring Rh)", "isotope": "63Cu", "quadrupole_coupling_size_MHz": 50.2, "highest_NQR_line_MHz": 25.1}}}, "structure": {"cell": {"a": 6.31, "c": 5.401}, "sites": [["Mg", "8j", 0.1757, 0.6757, 0.25], ["Rh", "2a", 0, 0, 0], ["Cu", "2b", 0, 0, 0.5]], "relaxed_in": "r²SCAN", "starting_structure": "a guess, made by putting other elements into another crystal's structure, and relaxing or resizing it with learned potentials"}, "ground_state": {"method": "r²SCAN", "program": "dft", "energy_above_hull_meV_per_atom": 0, "magnetic_order": "none"}, "notes_on_the_results": {"notes": ["By Löwdin's projections, Cu's d orbitals hold 9.85 electrons, and dxy + dx²−y² − (dxz + dyz)/2 − dz² is +0.04, with z along the axis of Vzz. These counts move charge from anions to cations, so they compare only between sites with like neighbours, and to about 0.03 electron. A positive imbalance makes Vzz more positive, but uneven p orbitals, which aren't counted, often outweigh it.", "At Mg and Rh, a coarser mesh of k-points may change the gradient by up to a quarter, or by 0.04 × 10²¹ V/m² where it is small."]}, "run_times": {"this_property": ["r²SCAN single point with electric field gradients (6 atoms, 16×16×16 k-mesh): 16 s on 16 vCPUs (AMD EPYC).", "r²SCAN single point with electric field gradients (6 atoms, 12×12×12 k-mesh): 30 s on 4 vCPUs (AMD EPYC).", "r²SCAN single point (6 atoms, 768 k-points): 21 s on 4 vCPUs (AMD EPYC).", "Together these used 7.7 vCPU-minutes."]}}